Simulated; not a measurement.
{"formula": "Co4Ga", "space_group": "I4/m", "property": "Bader charges", "method": {"name": "r²SCAN, with Bader's analysis of the density", "program": "our DFT code", "known_error": "In our tests on over 100 crystals, our DFT code's and VASP's mean charges of an element differed by 0.01 e in the median, and by about 0.3 e at most, in perchlorates, where our DFT code's match a calculation with all the electrons."}, "notes": ["A Bader charge is not an oxidation state: in a salt it's usually smaller, and in an alloy it also counts how the atoms share the space.", "Our own script averages the atoms' charges, and gives any maximum of the density on a bond between two like atoms of a non-metal or metalloid to those atoms.", "Electrons between the atoms, as in an electride, count as an atom's unless the density has a maximum there.", "The remaining notes are on the crystal's structure and ground state.", "r²SCAN puts the magnetic metals Cr, Fe and Co too low in energy beside many of their compounds, so one that has been made can seem unstable, most of all where that element is among its competing phases.", "r²SCAN can give a metal moments that are too large, or that the real one lacks, and can choose the wrong order."], "values": {"mean_charges_e": {"Co": -0.05, "Ga": 0.19}, "mean_basin_volumes_Å3": {"Co": 11.3, "Ga": 11.8}}, "structure": {"cell": {"a": 5.612, "c": 3.616}, "sites": [["Co", "8h", 0.1959, 0.4032, 0], ["Ga", "2a", 0, 0, 0]], "relaxed_in": "r²SCAN", "starting_structure": "a guess, made by putting other elements into a known structure and scaling its cell"}, "ground_state": {"method": "r²SCAN", "program": "our DFT code", "energy_above_hull_meV_per_atom": 44, "magnetic_order": "ferromagnetic"}, "run_times": {"this_property": ["Our DFT code, r²SCAN single point with Bader charges (5 atoms, 2,048 k-points, spin-polarised): 1.8 min on 4 vCPUs (AMD EPYC)."]}}